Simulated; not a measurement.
{"formula": "NaYZrS4", "space_group": "P2/m", "property": "orbital make-up of the electronic states", "method": {"name": "r²SCAN, with Löwdin's projections of the states", "program": "our DFT code", "known_error": "In our tests on 61 crystals, our DFT code and VASP agreed within 0.05 eV on a centre and 1 point on a share nine times in ten, but another choice of orbitals often changes a share by 10 to 60% of itself, and typically moves a centre by 0.1 eV, or by 0.3 for an early metal's d and 0.7 for a metal's p."}, "notes": ["Our DFT code projects the states on free atoms' orbitals, made orthogonal by Löwdin's method, and our own script averages over energy, so counts and shares are approximate.", "A shell's centre is the mean energy of the middle 80% of its filled states, over all its element's atoms, and its marks are the means around their 10% and 90% points. Its count includes its share of the bonds, so a formally empty shell has one too.", "Energies are from the valence-band top, and states are counted down to −17 eV. A shell may have gaps between its marks, so its centre is a mean and needn't be a level. Weight in a distant band can pull a mark far out, and the centre too.", "The shares of the highest filled and the lowest empty state are means over any states that are degenerate with them. Those within 0.3 eV can differ, since a flatter band nearby can outweigh that state.", "The rest of the states lies in shells that aren't named, such as most elements' outer s, or in no orbital, as between the atoms. Most metals' empty p shells aren't projected on, so their neighbours' counts and shares take in part of that weight.", "The d shell of Y is wide enough to take in part of the neighbours' states, so its weight in the filled states can be too high.", "The remaining notes are on the crystal's structure and ground state.", "The gap in r²SCAN is typically 20 to 30% too narrow, by our tests."], "structure": {"cell": {"a": 6.598, "b": 3.855, "c": 6.989, "beta": 107.8}, "sites": [["Na", "1a", 0, 0, 0], ["Y", "1f", 0, 0.5, 0.5], ["Zr", "1g", 0.5, 0, 0.5], ["S", "2m", 0.255, 0, 0.7186], ["S", "2n", 0.2774, 0.5, 0.2794]], "relaxed_in": "r²SCAN", "starting_structure": "a calculated one from the Materials Project"}, "values": {"filled_shells": {"Y 4d": {"electrons_per_atom": 1.8, "centre_eV": null, "lower_mark_eV": null, "upper_mark_eV": -1.1}, "Zr 4d": {"electrons_per_atom": 2.5, "centre_eV": null, "lower_mark_eV": null, "upper_mark_eV": -1.5}, "S 3p": {"electrons_per_atom": 4.8, "centre_eV": -1.91, "lower_mark_eV": -3.3, "upper_mark_eV": -0.6}}, "shares_within_0.3_eV_of_the_valence_band_top_percent": {"S 3p": 95, "Zr 4d": 1, "Y 4d": 1, "the rest": 2}, "shares_within_0.3_eV_of_the_conduction_band_bottom_percent": {"Zr 4d": 76, "S 3p": 12, "Y 4d": 3, "the rest": 9}, "shares_of_the_highest_filled_state_percent": {"S 3p": 98, "the rest": 2}, "shares_of_the_lowest_empty_state_percent": {"Zr 4d": 75, "S 3p": 9, "Y 4d": 6, "the rest": 9}}, "ground_state": {"method": "r²SCAN", "program": "our DFT code", "energy_above_hull_meV_per_atom": 45, "magnetic_order": "none"}, "notes_on_the_results": {"notes": ["Part of Y 4d lies far down, among the s bands, which pull its lower mark down to −11.5 eV, and can pull its centre too, which comes out at −3.18 eV, so neither is given as a value.", "Part of Zr 4d lies far down, among the s bands, which pull its lower mark down to −9.4 eV, and can pull its centre too, which comes out at −3.10 eV, so neither is given as a value."]}, "run_times": {"this_property": ["Our DFT code, r²SCAN single point with density of states (7 atoms, 112 k-points, 1,215-point k-mesh for the density of states): 16 s on 16 vCPUs (Intel Xeon)."]}}